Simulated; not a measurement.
{"formula": "MnCoB2", "space_group": "P2_1/m", "property": "magnetic moments under pressure", "method": {"name": "r²SCAN, from cells of slightly less and more volume with the shape and atoms relaxed, at 0 K", "program": "dft", "known_error": "In our tests of r²SCAN on three strongly magnetic metals, the net moment's fall with pressure was within 12% of the measured one in two of them, but three times too small in YFe₂, and in 29 crystals whose d ln m/d ln V was 1 or more, another meta-GGA found no magnetic order in half, and typically differed by a factor of two in the rest."}, "notes": ["The remaining notes are on the crystal's structure and ground state.", "r²SCAN puts the magnetic metals Cr, Fe and Co too low in energy beside many of their compounds, so one that has been made can seem unstable, most of all where that element is among its competing phases.", "r²SCAN can give a metal moments that are too large, or that the real one lacks, and can choose the wrong order."], "values": {"log_moment_slope_with_log_volume": 1.77, "hydrostatic_bulk_modulus_GPa": 256}, "structure": {"cell": {"a": 4.008, "b": 2.991, "c": 5.357, "beta": 90.99}, "sites": [["Mn", "2e", 0.1195, 0.25, 0.1729], ["Co", "2e", 0.373, 0.25, 0.682], ["B", "2e", 0.6132, 0.25, 0.0367], ["B", "2e", 0.8768, 0.25, 0.5323]], "relaxed_in": "r²SCAN", "starting_structure": "a calculated one from the Open Quantum Materials Database"}, "ground_state": {"method": "r²SCAN", "program": "dft", "energy_above_hull_meV_per_atom": 70, "magnetic_order": "antiferromagnetic"}, "notes_on_the_results": {"notes": ["With 2% less and more volume (steps of 0.02 in ln V), and the shape and atoms relaxed, in the same magnetic order, the pressure changes by +5.40 and −4.84 GPa, which is a bulk modulus of 256 GPa. Each 1% of volume changes a by 0.33%, b by 0.23% and c by 0.45%, and the angles too.", "The integral of the spin density's size, which is 0.75 μB per atom, changes by −3.47% when squeezed and by +3.63% when stretched, so d ln m/d ln V is 1.77.", "The remaining notes are on the crystal's structure and ground state.", "Another structure of this formula, one from OQMD in space group Pmn2_1, lies 27 meV per atom below the crystal."]}, "run_times": {"this_property": ["r²SCAN relaxation in a fixed cell, 7 runs (16 atoms, 648 k-points, spin-polarised): from 31 s (4 steps) to 41 s (2 steps) on 16 vCPUs, summing to 4.1 min."]}}